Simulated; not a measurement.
{"material": "amorphous Zr₆₆Mg₂₄Hf₁₀ oxide", "family": "amorphous high-κ oxides", "design": {"base": "Zr", "second": "Hf", "second_percent": 10, "third": "Mg", "third_percent": 24, "fourth": null, "fourth_percent": 0, "nitrogen": 0}, "nominal_atomic_percent": {"Hf": 3.62, "Mg": 8.7, "O": 63.77, "Zr": 23.91}, "method": "The learned potential PET-MAD-S 1.6 cooled 6 melts of about 100 atoms (starting temperature 3700 to 4100 K) at 81 to 260 K/ps, with its pressure corrected to DFT's, to 45% of their starting temperature, and then to 300 K in a few ps. r²SCAN+rVV10 then relaxed each glass's atoms and volume at 0 K. Springs kept the hot anions from pairing. So fast a quench leaves more disorder than a real glass has, and the composition may really crystallise or unmix. VASP then calculated the cells in r²SCAN+rVV10 at one k-point, without spin. A cell counts as relaxed if no force is over 0.15 eV/Å. A learned potential proposes how the ions follow a strain or a field, and directions in which it slides are pinned. That can leave one cell's modulus a fifth too high. The moduli are Voigt's averages, an upper bound. Neighbours are counted within 1.32 times the cation's usual distance to its three nearest anions, and their means are over the cations. The mean bond length averages each kind of bond's median. The formation energy is from the elements' crystals and molecules, whose runs had their own cutoff and k-meshes, with no correction. The electrons' responses are plain r²SCAN's. The spectrum is of independent electrons on a finer mesh, with the empty bands raised by HSE06's shift. Tauc's line is fitted where α is 30,000 to 200,000 per cm, and no gap is given where it ends well below the cells' lowest transitions. The index is at 633 nm, from ε∞ in a finite field, with that spectrum's dispersion.", "check_against_measurements": {"summary": "Against measurements on dense films and bulk glasses of oxides and oxynitrides, this method's mean error, and its root-mean-square error in a change, were: density 1% low and 5% (45 cases); Young's modulus 18% low and 21% (29 cases); index 1% high and 3% (34 cases); dielectric constant κ 3% low and 37% (76 cases); Tauc gap 13% low and 23% (31 cases, and 1 with no value). Over amorphous materials of all sorts, they were 1% high and 2% for 50 bond lengths, and 1% high and 13% for 53 coordination numbers. No formation energy or thermal conductivity was compared.", "properties": {"density": {"bar": "met", "least_change_taken_as_resolved": "12%"}, "Young's modulus": {"bar": "missed, with an error in a change of 21% (23% among films), against a bar of 11% and 64% for predicting no change", "least_change_taken_as_resolved": "26%"}, "refractive index": {"bar": "missed, with an error in a change of 4.1% among films, against a bar of 3.5% and 19% for predicting no change", "least_change_taken_as_resolved": "7%"}, "dielectric constant κ": {"bar": "missed, with an error in a change of 37% (45% among films), against a bar of 15% and 90% for predicting no change", "least_change_taken_as_resolved": "57%"}, "Tauc gap": {"bar": "missed, with an error in a change of 23%, against a bar of 9% and 39% for predicting no change", "least_change_taken_as_resolved": "26%"}, "mean bond length": {"bar": "missed, with an error in a change of 2.7% among films, against a bar of 2% and 22% for predicting no change", "least_change_taken_as_resolved": "4%"}, "mean coordination number": {"bar": "missed, with an error in a change of 13% (15% among films), against a bar of 10% and 69% for predicting no change", "least_change_taken_as_resolved": "17%"}}}, "known_limit": "In the comparison with measurements, five of nine films with much La or Zr had a calculated κ of 1.6 to 1.8 times the measured one, though two of LaLuO₃ had a third too little. So a rise in κ that comes from adding either may not be real.", "density_g_per_cm3": {"mean": 5.528, "standard_error": 0.06, "cells": 6}, "youngs_modulus_gpa": {"mean": 132.712, "standard_error": 5.143, "cells": 6}, "refractive_index": {"mean": 2.095, "standard_error": 0.011, "cells": 4}, "static_dielectric_constant": {"mean": 23.313, "standard_error": 1.506, "cells": 4}, "tauc_gap_ev": {"mean": 5.269, "standard_error": 0.059, "cells": 4}, "mean_coordination": {"mean": 6.115, "standard_error": 0.032, "cells": 6}, "mean_bond_length_angstrom": {"mean": 2.108, "standard_error": 0.003, "cells": 6}, "formation_energy_ev_per_atom": {"mean": -3.537, "standard_error": 0.007, "cells": 6}, "reuss_lower_bound_on_youngs_modulus_gpa": 114.6, "neighbours": {"Hf": {"O": {"number": 6.455, "median_distance_angstrom": 2.114}}, "Mg": {"O": {"number": 5.269, "median_distance_angstrom": 2.042}}, "O": {"Hf": {"number": 0.37, "median_distance_angstrom": 2.114}, "Mg": {"number": 0.714, "median_distance_angstrom": 2.042}, "Zr": {"number": 2.388, "median_distance_angstrom": 2.127}}, "Zr": {"O": {"number": 6.368, "median_distance_angstrom": 2.127}}}, "spectrum": {"note": "Near and below the gap it includes the defect states that so fast a quench leaves.", "photon_energy_ev": [4.3, 4.8, 5.3, 5.8, 6.3, 6.8, 7.3, 7.8, 8.3], "epsilon_2": [0.0, 0.001, 0.062, 0.479, 1.765, 3.633, 4.859, 5.458, 5.599]}, "notes_on_the_results": {"remarks": ["1 of the 6 melts showed Bragg peaks at first, and ended amorphous only when cooled again, faster.", "HSE06's highest filled and lowest empty levels at Γ, which may be a defect's, lie 4.79, 5.08, 5.09, 5.29 eV apart in the cells. It puts the six levels on each side of the gap 1.13 eV further apart, on average, than r²SCAN does.", "Tauc's line is fitted to the cells' mean r²SCAN spectrum of independent electrons, raised by that much, where α is 30,000 to 200,000 cm⁻¹. α first reaches 10,000 cm⁻¹ at 5.40 eV and 100,000 cm⁻¹ at 6.00 eV.", "The cells' own indices are 2.118, 2.076, 2.111, 2.076, and those cells' mean density is 5.536 g/cm³."]}, "run_times": ["melt and quench on the learned potential PET-MAD-S 1.6 (with VASP's single points, to correct its pressure), 6 runs (99 to 102 atoms): 5,035 to 9,952 s each on 4 vCPUs (AMD EPYC).", "r²SCAN+rVV10 relaxation in VASP, 6 runs (99 to 102 atoms): 313 to 1,169 s each on 16 vCPUs (AMD EPYC).", "r²SCAN response to a field in VASP, 4 runs (99 to 102 atoms): 1,232 to 2,165 s each on 16 vCPUs (AMD EPYC).", "r²SCAN+rVV10 force constants in VASP, 4 runs (99 to 102 atoms): 496 to 1,170 s each on 16 vCPUs (AMD EPYC, Intel Xeon).", "r²SCAN+rVV10 elastic constants in VASP, 6 runs (99 to 102 atoms): 787 to 1,152 s each on 16 vCPUs (AMD EPYC).", "HSE06 levels in VASP, 4 runs (99 to 102 atoms): 205 to 308 s each on 16 vCPUs (AMD EPYC).", "r²SCAN optical spectrum in VASP, 4 runs (99 to 102 atoms): 595 to 1,046 s each on 16 vCPUs (AMD EPYC)."]}